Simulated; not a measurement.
{"formula": "Sc2FeGa3", "space_group": "P6_3/mmc", "property": "altermagnetism and spin splitting", "method": {"name": "r²SCAN", "program": "dft", "known_error": "Its classing of a given order agreed with a second analysis for all 137 antiferromagnets in our tests, so it is as sure as the calculated order and structure."}, "notes": ["The remaining notes are on the crystal's structure and ground state.", "r²SCAN puts the magnetic metals Cr, Fe and Co too low in energy beside many of their compounds, so one that has been made can seem unstable, most of all where that element is among its competing phases.", "r²SCAN can give a metal moments that are too large, or that the real one lacks, and can choose the wrong order."], "caution": "The crystal's structure or ground state is in some doubt; see the notes after the results.", "structure": {"cell": {"a": 5.259, "c": 8.262}, "sites": [["Sc", "4f", "1/3", "2/3", 0.0558], ["Fe", "2a", 0, 0, 0], ["Ga", "6h", 0.8326, 0.6652, 0.25]], "relaxed_in": "r²SCAN", "starting_structure": "a calculated one from the Alexandria database"}, "values": {"is_altermagnet": false, "largest_spin_moment_within_a_sphere_μB": 2.54, "best_other_order_less_best_altermagnet_meV_per_magnetic_atom": -19}, "ground_state": {"method": "r²SCAN", "program": "dft", "energy_above_hull_meV_per_atom": 42, "magnetic_order": "antiferromagnetic"}, "notes_on_the_results": {"notes": ["In the calculated order, spins are opposed in all of the Fe–Fe pairs at 4.13 Å and in 2/3 at 5.26 Å. The real crystal's pattern can be another.", "It isn't an altermagnet, since a translation takes one spin's atoms to the other's, which makes the two spins' bands the same at every k-point. Of the orders that were searched, the best altermagnet lies 19 meV per Fe higher. That compares the best order of each sort on the structure and k-points of the search's rougher runs, and so leaves out what each gains by relaxing.", "The remaining notes are on the crystal's structure and ground state.", "In its magnetic order, a distortion strains the crystal by up to 0.6% and shifts atoms by up to 0.02 Å, which is averaged out in the structure that is given."]}}